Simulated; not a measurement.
{"formula": "C20H40N4P2", "space_group": "P-1", "property": "electric field gradients and quadrupole couplings", "method": {"name": "r²SCAN+rVV10", "program": "dft", "known_error": "In our tests on 74 crystals, 83 quadrupole couplings of various elements lay typically 10% from the measured ones, and within 25% four times in five, though small ones can be far off."}, "notes": ["The gradients are for atoms at rest. Vzz is the tensor's principal value of largest size. A coupling is the size of eQVzz/h, for the isotope's tabulated quadrupole moment Q (Stone, IAEA, INDC(NDS)-0833, 2021). A site's number counts its element's sites in the structure's order.", "Our tests had no ²H, and no ¹⁴N in a molecule. Where water or a CH₃, NH₃ or NH₄ group turns, a measured coupling is an average, and can be far smaller.", "The remaining notes are on the crystal's structure and ground state.", "In a crystal of molecules, the gap in r²SCAN+rVV10 was typically 35 to 45% narrower than by G₀W₀ in our tests."], "caution": "Some of these results are doubtful; see the notes after them.", "structure": {"cell": {"a": 6.145, "b": 9.635, "c": 10.141, "alpha": 74.23, "beta": 73.42, "gamma": 87.35}, "sites": [["C", "2i", -0.0091, 0.0716, 0.2616], ["C", "2i", 0.0907, 0.336, 0.1517], ["C", "2i", 0.1729, 0.1899, 0.2223], ["C", "2i", 0.2, 0.6145, 0.3633], ["C", "2i", 0.2302, 0.1981, 0.3571], ["C", "2i", 0.3069, 0.7309, 0.0576], ["C", "2i", 0.3901, 0.419, 0.751], ["C", "2i", 0.4209, 0.7619, 0.9181], ["C", "2i", 0.4289, 0.6919, 0.2782], ["C", "2i", 0.5047, 0.2164, 0.6373], ["H", "2i", 0.0546, 0.6303, 0.7737], ["H", "2i", 0.0554, 0.9371, 0.8323], ["H", "2i", 0.0395, 0.3299, 0.0588], ["H", "2i", 0.0517, 0.9674, 0.3103], ["H", "2i", 0.0749, 0.2128, 0.4366], ["H", "2i", 0.0638, 0.6916, 0.3709], ["H", "2i", 0.1622, 0.9044, 0.6623], ["H", "2i", 0.1583, 0.5344, 0.3154], ["H", "2i", 0.1474, 0.6701, 0.106], ["H", "2i", 0.2268, 0.4186, 0.1159], ["H", "2i", 0.2051, 0.5577, 0.4713], ["H", "2i", 0.2224, 0.3654, 0.8008], ["H", "2i", 0.3074, 0.0991, 0.4028], ["H", "2i", 0.346, 0.2892, 0.3359], ["H", "2i", 0.3451, 0.1558, 0.6977], ["H", "2i", 0.3663, 0.7291, 0.8386], ["H", "2i", 0.3855, 0.4986, 0.6518], ["H", "2i", 0.3643, 0.8607, 0.3872], ["H", "2i", 0.4251, 0.4755, 0.8232], ["H", "2i", 0.4826, 0.2856, 0.5373], ["P", "2i", 0.3794, 0.0896, 0.9767], ["N", "2i", 0.3808, 0.1511, 0.123], ["N", "2i", 0.405, 0.7893, 0.1417]], "relaxed_in": "r²SCAN+rVV10", "starting_structure": "a measured one from the Crystallography Open Database"}, "values": {"sites": {"C1": {"Vzz_1e21_V_per_m2": 0.65, "asymmetry": 0.73}, "C2": {"Vzz_1e21_V_per_m2": 0.39, "asymmetry": 0.71}, "C3": {"Vzz_1e21_V_per_m2": 2.53, "asymmetry": 0.1}, "C4": {"Vzz_1e21_V_per_m2": 0.47, "asymmetry": 0.23}, "C5": {"Vzz_1e21_V_per_m2": 0.44, "asymmetry": 0.18}, "C6": {"Vzz_1e21_V_per_m2": -2.12, "asymmetry": 0.49}, "C7": {"Vzz_1e21_V_per_m2": 0.34, "asymmetry": 0.74}, "C8": {"Vzz_1e21_V_per_m2": -2.21, "asymmetry": 0.31}, "C9": {"Vzz_1e21_V_per_m2": 2.41, "asymmetry": 0.08}, "C10": {"Vzz_1e21_V_per_m2": 0.52, "asymmetry": 0.37}, "H1": {"Vzz_1e21_V_per_m2": 2.8, "asymmetry": 0.02, "isotope": "2H", "quadrupole_coupling_size_MHz": 0.193, "highest_NQR_line_MHz": 0.146}, "H2": {"Vzz_1e21_V_per_m2": 2.71, "asymmetry": 0.03, "isotope": "2H", "quadrupole_coupling_size_MHz": 0.187, "highest_NQR_line_MHz": 0.142}, "H3": {"Vzz_1e21_V_per_m2": 2.82, "asymmetry": 0.02, "isotope": "2H", "quadrupole_coupling_size_MHz": 0.195, "highest_NQR_line_MHz": 0.147}, "H4": {"Vzz_1e21_V_per_m2": 2.81, "asymmetry": 0.03, "isotope": "2H", "quadrupole_coupling_size_MHz": 0.194, "highest_NQR_line_MHz": 0.147}, "H5": {"Vzz_1e21_V_per_m2": 2.82, "asymmetry": 0.03, "isotope": "2H", "quadrupole_coupling_size_MHz": 0.195, "highest_NQR_line_MHz": 0.148}, "H6": {"Vzz_1e21_V_per_m2": 2.79, "asymmetry": 0.02, "isotope": "2H", "quadrupole_coupling_size_MHz": 0.193, "highest_NQR_line_MHz": 0.146}, "H7": {"Vzz_1e21_V_per_m2": 2.81, "asymmetry": 0.03, "isotope": "2H", "quadrupole_coupling_size_MHz": 0.194, "highest_NQR_line_MHz": 0.147}, "H8": {"Vzz_1e21_V_per_m2": 2.8, "asymmetry": 0.02, "isotope": "2H", "quadrupole_coupling_size_MHz": 0.194, "highest_NQR_line_MHz": 0.146}, "H9": {"Vzz_1e21_V_per_m2": 2.99, "asymmetry": 0.11, "isotope": "2H", "quadrupole_coupling_size_MHz": 0.207, "highest_NQR_line_MHz": 0.161}, "H10": {"Vzz_1e21_V_per_m2": 2.75, "asymmetry": 0.02, "isotope": "2H", "quadrupole_coupling_size_MHz": 0.19, "highest_NQR_line_MHz": 0.143}, "H11": {"Vzz_1e21_V_per_m2": 2.82, "asymmetry": 0.03, "isotope": "2H", "quadrupole_coupling_size_MHz": 0.195, "highest_NQR_line_MHz": 0.148}, "H12": {"Vzz_1e21_V_per_m2": 2.81, "asymmetry": 0.02, "isotope": "2H", "quadrupole_coupling_size_MHz": 0.194, "highest_NQR_line_MHz": 0.147}, "H13": {"Vzz_1e21_V_per_m2": 2.81, "asymmetry": 0.02, "isotope": "2H", "quadrupole_coupling_size_MHz": 0.195, "highest_NQR_line_MHz": 0.147}, "H14": {"Vzz_1e21_V_per_m2": 2.82, "asymmetry": 0.02, "isotope": "2H", "quadrupole_coupling_size_MHz": 0.195, "highest_NQR_line_MHz": 0.147}, "H15": {"Vzz_1e21_V_per_m2": 2.75, "asymmetry": 0.03, "isotope": "2H", "quadrupole_coupling_size_MHz": 0.19, "highest_NQR_line_MHz": 0.144}, "H16": {"Vzz_1e21_V_per_m2": 2.98, "asymmetry": 0.1, "isotope": "2H", "quadrupole_coupling_size_MHz": 0.206, "highest_NQR_line_MHz": 0.159}, "H17": {"Vzz_1e21_V_per_m2": 2.81, "asymmetry": 0.02, "isotope": "2H", "quadrupole_coupling_size_MHz": 0.194, "highest_NQR_line_MHz": 0.147}, "H18": {"Vzz_1e21_V_per_m2": 2.82, "asymmetry": 0.03, "isotope": "2H", "quadrupole_coupling_size_MHz": 0.195, "highest_NQR_line_MHz": 0.148}, "H19": {"Vzz_1e21_V_per_m2": 2.75, "asymmetry": 0.02, "isotope": "2H", "quadrupole_coupling_size_MHz": 0.19, "highest_NQR_line_MHz": 0.144}, "H20": {"Vzz_1e21_V_per_m2": 2.82, "asymmetry": 0.03, "isotope": "2H", "quadrupole_coupling_size_MHz": 0.195, "highest_NQR_line_MHz": 0.148}, "P": {"Vzz_1e21_V_per_m2": -12.8, "asymmetry": 0.87}, "N1": {"Vzz_1e21_V_per_m2": -9.21, "asymmetry": 0.17, "Vzz_axis": "at 77° to its shortest bond (to C)", "isotope": "14N", "quadrupole_coupling_size_MHz": 4.55, "highest_NQR_line_MHz": 3.61}, "N2": {"Vzz_1e21_V_per_m2": -9.32, "asymmetry": 0.19, "Vzz_axis": "at 76° to its shortest bond (to C)", "isotope": "14N", "quadrupole_coupling_size_MHz": 4.61, "highest_NQR_line_MHz": 3.67}}}, "ground_state": {"method": "r²SCAN+rVV10", "program": "dft", "energy_above_hull_meV_per_atom": 126, "magnetic_order": "none"}, "notes_on_the_results": {"notes": ["By Löwdin's projections, N1's p orbital along the axis of Vzz holds 1.66 electrons, and the two across it 1.20 each on average; N2's p orbital along the axis of Vzz holds 1.67 electrons, and the two across it 1.20 each on average. These counts move charge from anions to cations, so they compare only between sites with like neighbours, and to about 0.03 electron. In our tests such counts followed large changes of a gradient, but not always those of about 10%.", "Where the asymmetry is near 1, Vzz's sign and axis say little.", "The remaining notes are on the crystal's structure and ground state.", "Its volume ends 6% smaller than in the measured structure from which it began. The calculation leaves out thermal and zero-point expansion."]}, "run_times": {"this_property": ["r²SCAN+rVV10 single point with electric field gradients (66 atoms, 84 k-points): 28 s on 16 vCPUs (AMD EPYC).", "r²SCAN+rVV10 single point (66 atoms, 84 k-points): 36 s on 16 vCPUs (AMD EPYC).", "Together these used 17 vCPU-minutes."]}}